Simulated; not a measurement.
{"formula": "YAgAu3", "space_group": "P2_1/m", "property": "plasma frequency and Fermi velocity", "method": {"name": "r²SCAN", "program": "The DFT code and BoltzTraP2 26.3.1", "known_error": "In our tests on 28 metals, its plasma frequencies missed the measured ones by 13% in the median and were mostly too high, most of all in the magnets Fe and FeSn, at 1.7 and 2.6 times the measured."}, "notes": ["BoltzTraP2 interpolated the bands from 767 irreducible k-points. The sums over the Fermi surface are at 300 K, without spin–orbit coupling. The plasma frequency is Drude's, unscreened. All electrons are taken to have one mean free path λ, which isn't calculated. Correlations that make electrons heavier are left out."], "values": {"plasma_frequency_eV": 4.57, "rms_fermi_velocity_1e5_m_per_s": 7.03, "resistivity_times_mean_free_path_1e-16_ohm_m2": 17.4, "lowest_plasma_frequency_eV": 4.2, "highest_plasma_frequency_eV": 5.12, "resistivity_times_mean_free_path_along_best_axis_1e-16_ohm_m2": 14.2, "resistivity_times_mean_free_path_along_worst_axis_1e-16_ohm_m2": 20.5}, "structure": {"cell": {"a": 5.181, "b": 5.023, "c": 7.855, "beta": 108.43}, "sites": [["Y", "2e", 0.0768, 0.25, 0.3015], ["Ag", "2e", 0.302, 0.25, 0.7171], ["Au", "2e", 0.4769, 0.25, 0.099], ["Au", "2e", 0.6802, 0.25, 0.501], ["Au", "2e", 0.8822, 0.25, 0.8986]], "relaxed_in": "r²SCAN", "starting_structure": "a calculated one from the Alexandria database"}, "ground_state": {"method": "r²SCAN", "program": "dft", "energy_above_hull_meV_per_atom": 55, "magnetic_order": "none"}, "notes_on_the_results": {"notes": ["The plasma frequency is 5.12 eV along b, 4.33 at 20° from [101] and 4.20 at 4° from [10−1], with a root mean square of 4.57. On their own k-mesh, these sums have 0.31 states per eV and atom at the Fermi level.", "The resistivity times λ is 14.2 × 10⁻¹⁶ Ω m² along b, 18.7 at 20° from the normal to the bc plane and 20.5 at 20° from c, with a harmonic mean of 17.4."]}, "run_times": {"this_property": ["r²SCAN single point with band energies, 5 runs (10 atoms, 240 k-points): from 15 s (bands at 308 k-points) to 30 s (bands at 320 k-points) on 16 vCPUs, summing to 1.9 min.", "BoltzTraP2, band interpolation and Boltzmann transport, 3 runs (10 atoms, 6 bands): from 5 s (123 irreducible k-points) to 9 s (767 irreducible k-points) on 4 vCPUs (AMD EPYC), summing to 20 s.", "Together these used 31 vCPU-minutes."]}}